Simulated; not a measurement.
{"formula": "SrAl2(P2O7)2", "space_group": "P-1", "property": "large polarons", "method": {"name": "r²SCAN, by Fröhlich's model and Feynman's solution of it, from the band masses, the Born charges and the vibrations at Γ", "program": "dft", "known_error": "In our tests on six simple semiconductors and halides, the electrons' coupling lay within 20% of the value that follows from measurements in five (listed by Devreese, arXiv:cond-mat/0004497) and was half of it in CuCl (whose measured phonon we took from memory), and holes, edges of d or f bands and compounds of Pb, Bi or Po weren't tested."}, "notes": ["Masses are in electron masses, at the polar phonons' energy from each band edge, and α is the Fröhlich coupling. The model leaves out short-range forces, which can trap a carrier whatever its α.", "Here k is in the reciprocal vectors of the cell that is given.", "The remaining notes are on the crystal's structure and ground state.", "The gap in r²SCAN is typically 20 to 30% too narrow, by our tests."], "caution": "Some of these results are doubtful; see the notes after them.", "values": {"electron_frohlich_coupling": 3.75, "electron_polaron_binding_meV": 214, "electron_polaron_mass_m_e": 1.5, "hole_frohlich_coupling": 11.6, "hole_polaron_binding_meV": null, "hole_polaron_mass_m_e": null, "mean_longitudinal_polar_phonon_meV": 54}, "structure": {"cell": {"a": 4.694, "b": 6.964, "c": 7.624, "alpha": 89.66, "beta": 87.01, "gamma": 74.29}, "sites": [["Sr", "1a", 0, 0, 0], ["Al", "1b", 0, 0, 0.5], ["Al", "1e", 0.5, 0.5, 0], ["P", "2i", 0.0257, 0.3796, 0.2474], ["P", "2i", 0.3875, 0.2333, 0.6946], ["O", "2i", 0.0937, 0.1845, 0.3436], ["O", "2i", 0.1407, 0.6434, 0.916], ["O", "2i", 0.1803, 0.0976, 0.6953], ["O", "2i", 0.1987, 0.451, 0.6364], ["O", "2i", 0.3023, 0.442, 0.2011], ["O", "2i", 0.358, 0.8205, 0.4378], ["O", "2i", 0.4762, 0.2502, 0.8851]], "relaxed_in": "r²SCAN", "starting_structure": "a guess, made by putting other elements into another crystal's structure, and relaxing or resizing it with learned potentials"}, "ground_state": {"method": "r²SCAN", "program": "dft", "energy_above_hull_meV_per_atom": 0, "magnetic_order": "none"}, "notes_on_the_results": {"notes": ["ε∞ is 2.64 and ε₀ is 8.85, and 1/ε∞ − 1/ε₀, as a mean over directions, is 0.262. The longitudinal polar modes that screen most lie between 8 and 157 meV. One mean stands for them only roughly.", "Electrons, at Γ: the conductivity mass is 0.63, and α uses ⟨√m⟩² = 0.63. Summed over the polar modes, α is 3.75, and with a mean phonon of 54 meV the length √(ħ/2mω) is 10.6 Å. The polaron is bound by 214 meV, and its mass is 1.5.", "Holes, at a point near k = (−0.04, 0.27, 0.31): the conductivity mass is 4.9, and α uses ⟨√m⟩² = 6.6. Summed over the polar modes, α is 11.61, and with a mean phonon of 56 meV the length √(ħ/2mω) is 3.2 Å. The polaron is bound by 964 meV, and its mass is 4500. With the band's anisotropy, the coupling is taken to add to the polaron's mass as α = 15.47 would in a round band. By direction and band, the masses run from about 2.6 to 21 or more, so one mass stands for them only roughly. The polaron's binding and mass count as no value, since so strongly coupled a carrier may well trap itself and hop, which a large polaron's model doesn't describe. At Γ the valence bands are within 0.05 eV of this edge, which a parabola with that conductivity mass wouldn't be, so the holes' values are rough."]}, "run_times": {"this_property": ["r²SCAN DFPT Γ-point phonons, permittivity and Born charges with their ground state (21 atoms, 40 k-points, further k-points of its own for the field's response): 44 s on 16 vCPUs (AMD EPYC).", "r²SCAN single point with band energies, 2 runs (21 atoms, 40 k-points): 12 s (bands at 189 k-points) and 22 s (bands at 393 k-points) on 16 vCPUs (AMD EPYC).", "r²SCAN single point with band energies (21 atoms, 40 k-points, bands at 1 k-point): 18 s on 4 vCPUs (Intel Xeon).", "Together these used 22 vCPU-minutes."]}}